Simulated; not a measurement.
{"formula": "Zn3InAlSe6", "space_group": "R3", "property": "dielectric response", "method": {"name": "r²SCAN perturbation theory for the field, and r²SCAN+rVV10 finite displacements for the vibrations, at 0 K", "program": "dft", "known_error": "In our tests against measurements, in r²SCAN, electronic permittivities of main-group and closed-shell compounds were typically 4% too high (65 crystals), and static ones under 20 were 4% off (85, mostly measured at room temperature)."}, "notes": ["The indices and the reflectance, at normal incidence, hold well below the gap and above the vibrations, and the polarisability is by Clausius and Mossotti's relation. A single permittivity is a mean over directions, and the single index and the reflectance follow from the mean electronic permittivity. The principal indices are listed lowest first, and the birefringence is their spread.", "Tensors have x along a and y in the plane of a and b, and a Born tensor is that of the atom at its site's listed position, with a row for each direction of the field. An element's sites are numbered in the structure's order.", "The listed frequencies are harmonic, at Γ and transverse, with each degenerate set given once. Stability away from Γ wasn't calculated.", "The static permittivity is for a cell that keeps its shape, so it leaves out any part from a piezoelectric strain.", "The remaining notes are on the crystal's structure and ground state.", "The gap in r²SCAN+rVV10 is typically 20 to 30% too narrow, by our tests."], "structure": {"cell": {"a": 6.89, "c": 19.522}, "sites": [["Zn", "9b", 0.0061, 0.3109, 0], ["In", "3a", 0, 0, 0.5004], ["Al", "3a", 0, 0, 0.1647], ["Se", "3a", 0, 0, 0.2904], ["Se", "3a", 0, 0, 0.6331], ["Se", "3a", 0, 0, 0.9451], ["Se", "9b", 0.0075, 0.3601, 0.4586]], "relaxed_in": "r²SCAN+rVV10", "starting_structure": "a calculated one, made by putting other elements into a structure from the Materials Project or the Crystallography Open Database and relaxing it with the learned potential PET-OMat"}, "values": {"static_permittivity": 9.44, "electronic_permittivity": 6.25, "ionic_permittivity": 3.19, "refractive_index": 2.5, "principal_refractive_indices": [2.489, 2.489, 2.521], "birefringence": 0.032, "reflectance_below_the_gap": 0.184, "electronic_polarisability_Å3_per_formula_unit": 40.6, "static_permittivity_tensor": [[9.17, 0, 0], [0, 9.17, 0], [0, 0, 9.99]], "electronic_permittivity_tensor": [[6.19, 0, 0], [0, 6.19, 0], [0, 0, 6.36]], "born_charges_e": [{"site": "Zn", "mean": 2.0, "tensor": [[2.01, -0.05, 0.17], [-0.06, 1.97, 0.07], [0.16, -0.27, 2.02]]}, {"site": "In", "mean": 2.77, "tensor": [[2.69, -0.36, 0], [0.36, 2.69, 0], [0, 0, 2.92]]}, {"site": "Al", "mean": 2.49, "tensor": [[2.4, 0.63, 0], [-0.63, 2.4, 0], [0, 0, 2.68]]}, {"site": "Se1", "mean": -2.08, "tensor": [[-1.94, -0.01, 0], [0.01, -1.94, 0], [0, 0, -2.37]]}, {"site": "Se2", "mean": -2.09, "tensor": [[-2.07, 0.03, 0], [-0.03, -2.07, 0], [0, 0, -2.13]]}, {"site": "Se3", "mean": -1.75, "tensor": [[-2.02, -0.04, 0], [0.04, -2.02, 0], [0, 0, -1.22]]}, {"site": "Se4", "mean": -1.78, "tensor": [[-2.06, 0.39, 0.19], [0.56, -1.3, 0.33], [0.25, 0.33, -1.98]]}], "infrared_active_frequencies_cm-1": [52, 68, 68, 84, 91, 109, 133, 156, 171, 177, 184, 195, 196, 202, 216, 218, 239, 243, 326, 363], "permittivity_that_each_adds": [0.01, 0.12, 0.15, 0.08, 0.11, 0.11, 0.06, 0.01, 0.16, 0.27, 0.69, 0.11, 0.24, 0.01, 0.23, 0.11, 0.08, 0.16, 0.19, 0.28], "other_optical_frequencies_cm-1": [], "highest_polar_longitudinal_frequency_cm-1": 377}, "ground_state": {"method": "r²SCAN+rVV10", "program": "dft", "energy_above_hull_meV_per_atom": 20, "magnetic_order": "none"}, "notes_on_the_results": {"notes": ["Of the 3.19 that the ions add to the mean permittivity, 0.69 comes from the vibration at 184 cm⁻¹ (kinetic energy 68% Se and 30% Zn), 0.28 from that at 363 cm⁻¹ (83% Al and 17% Se) and 0.27 from that at 177 cm⁻¹ (51% Zn and 47% Se). The lowest vibration that adds 0.1 or more is at 68 cm⁻¹ (49% Se and 46% Zn), and adds 0.12. The polar vibrations' mean frequency, weighted by what each adds and taken over inverse squares, is 143 cm⁻¹.", "The lowest optical vibration's kinetic energy is 50% Se, 24% Zn and 23% In, and the highest one's 83% Al and 17% Se."]}, "run_times": {"this_property": ["r²SCAN+rVV10 finite-difference Γ-point phonons with their ground state (11 atoms, 4×4×4 k-mesh): 7.0 min on 16 vCPUs (Intel Xeon).", "r²SCAN DFPT permittivity and Born charges with their ground state (11 atoms, 4×4×4 k-mesh, 6×6×6 k-mesh for the density and further k-points of its own for the field's response): 3.4 min on 4 vCPUs (Intel Xeon 6975P-C).", "Together these used 2.1 vCPU-hours."]}}